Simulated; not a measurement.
{"formula": "YNi3", "space_group": "R-3m", "property": "phonon spectrum", "method": {"name": "harmonic phonons by finite displacements in r²SCAN", "program": "The DFT code for the forces and phonopy 4.13 for the interpolation, with our own scripts for the force constants and sums", "known_error": "In our tests on crystals that r²SCAN makes magnetic metals, the highest optical frequency at Γ, without any longitudinal shift, was typically 4% from the measured one and at worst 19% (12 crystals), but it gave a stable ferromagnet (hcp Co) a large imaginary mode in two programs."}, "notes": ["The force constants are from frozen waves at 8 distinct wavevectors, on a superlattice that is at least 19 Å across.", "The electrons are smeared by 0.15 eV, which weakens any anomaly that comes from the Fermi surface.", "The sums over the modes are given whether or not the crystal survives to each temperature, and leave out anharmonicity, thermal expansion, the electrons' part and the spins' part.", "The k-points can move a metal's low modes far: in our tests a denser mesh raised one by half in one metal, and made a large imaginary one real in another.", "The spectrum is that of this magnetic state, and weak moments that the real metal lacks could hide an instability.", "An instability that the Fermi surface causes between the calculated wavevectors could be missed, as could a weak one to a uniform strain.", "The Debye temperature is that of a Debye spectrum with the same mean frequency, and can lie far from the usual one, which rests on the sound waves.", "The dispersion's lines are in the reciprocal axes of the conventional cell, and run from Γ up to the wave that doubles the primitive cell. A point with * is interpolated, which is least sure for the lowest branches, and can make a real mode imaginary.", "Wavevectors q are in the reciprocal axes of the conventional cell."], "caution": "Some of these results are doubtful; see the notes after them.", "values": {"has_imaginary_modes": false, "highest_frequency_cm-1": 302, "optical_frequencies_at_gamma_cm-1": [94, 94, 107, 107, 113, 113, 117, 147, 147, 149, 151, 157, 168, 168, 176, 181, 181, 191, 191, 193, 198, 198, 213, 214, 214, 214, 235, 235, 238, 238, 279, 283, 302], "frequencies_at_zone_boundary_cm-1": {"q = (0, 0, 3/2)": [54, 54, 56, 56, 96, 110, 110, 119, 125, 126, 126, 144, 144, 150, 150, 166, 172, 172, 177, 177, 184, 191, 191, 200, 200, 210, 216, 216, 231, 234, 234, 240, 240, 278, 282, 302], "q = (0, 1/2, 1)": [66, 88, 94, 105, 110, 112, 118, 118, 128, 137, 139, 141, 143, 150, 166, 167, 171, 176, 179, 181, 191, 191, 197, 201, 203, 207, 209, 222, 222, 228, 230, 232, 248, 260, 274, 284], "q = (1/2, 0, 1/2)": [67, 85, 94, 97, 100, 108, 120, 124, 129, 138, 138, 150, 152, 154, 155, 165, 170, 173, 178, 182, 187, 193, 203, 203, 203, 211, 212, 212, 222, 227, 232, 239, 240, 262, 274, 283]}, "dispersion_cm-1": {"(ζ, 0, 0)": {"ζ = 0": [0, 0, 0, 94, 94, 107, 107, 113, 113, 117, 147, 147, 149, 151, 157, 168, 168, 176, 181, 181, 191, 191, 193, 198, 198, 213, 214, 214, 214, 235, 235, 238, 238, 279, 283, 302], "ζ = 3/4": [53, 65, 80, 85, 106, 111, 112, 125, 126, 136, 143, 148, 151, 154, 156, 163, 166, 169, 175, 178, 184, 185, 187, 194, 204, 213, 214, 217, 228, 230, 232, 233, 239, 272, 277, 295], "ζ = 3/2": [66, 88, 94, 105, 110, 112, 118, 118, 128, 137, 139, 141, 143, 150, 166, 167, 171, 176, 179, 181, 191, 191, 197, 201, 203, 207, 209, 222, 222, 228, 230, 232, 248, 260, 274, 284]}, "(ζ, ζ, 0)": {"ζ = 0": [0, 0, 0, 94, 94, 107, 107, 113, 113, 117, 147, 147, 149, 151, 157, 168, 168, 176, 181, 181, 191, 191, 193, 198, 198, 213, 214, 214, 214, 235, 235, 238, 238, 279, 283, 302], "ζ = 1/3*": [84, 89, 96, 100, 104, 114, 122, 124, 130, 137, 137, 145, 148, 156, 157, 163, 169, 170, 183, 185, 190, 193, 200, 202, 203, 207, 214, 214, 218, 220, 234, 241, 249, 253, 276, 277], "ζ = 1/2": [66, 88, 94, 105, 110, 112, 118, 118, 128, 137, 139, 141, 143, 150, 166, 167, 171, 176, 179, 181, 191, 191, 197, 201, 203, 207, 209, 222, 222, 228, 230, 232, 248, 260, 274, 284]}, "(0, 0, ζ)": {"ζ = 0": [0, 0, 0, 94, 94, 107, 107, 113, 113, 117, 147, 147, 149, 151, 157, 168, 168, 176, 181, 181, 191, 191, 193, 198, 198, 213, 214, 214, 214, 235, 235, 238, 238, 279, 283, 302], "ζ = 3/4*": [28, 28, 56, 78, 78, 111, 111, 118, 118, 119, 146, 146, 146, 149, 150, 172, 172, 176, 176, 177, 181, 194, 194, 197, 197, 210, 215, 215, 226, 234, 234, 239, 239, 279, 282, 302], "ζ = 3/2": [54, 54, 56, 56, 96, 110, 110, 119, 125, 126, 126, 144, 144, 150, 150, 166, 172, 172, 177, 177, 184, 191, 191, 200, 200, 210, 216, 216, 231, 234, 234, 240, 240, 278, 282, 302]}}, "density_of_states": {"bin_width_cm-1": 20, "percent_of_modes": [0, 0, 1, 3, 6, 9, 9, 13, 12, 13, 12, 12, 2, 5, 3, 0]}, "mean_frequency_cm-1": 173, "mean_frequency_by_element_cm-1": {"Y": 142, "Ni": 184}, "debye_temperature_of_the_mean_frequency_K": 333, "widest_gap_cm-1": 0, "zero_point_energy_meV_per_atom": 32.2, "vibrational_free_energy_meV_per_atom": {"50 K": 32, "100 K": 29, "200 K": 12, "298 K": -16, "600 K": -145, "1000 K": -375}, "vibrational_entropy_J_per_K_mol_atoms": {"50 K": 2.3, "100 K": 9.6, "200 K": 22.7, "298 K": 31.8, "600 K": 48.6, "1000 K": 61.2}, "isochoric_heat_capacity_J_per_K_mol_atoms": {"50 K": 5.9, "100 K": 15.3, "200 K": 21.7, "298 K": 23.4, "600 K": 24.6, "1000 K": 24.8}, "isochoric_specific_heat_at_298_K_J_per_g_K": 0.353, "mean_on_site_force_constant_N_per_m": {"Y": 118, "Ni": 128}, "rms_displacement_along_one_axis_at_298_K_Å": {"Y": 0.081, "Ni": 0.078}, "rms_displacement_along_one_axis_at_0_K_Å": {"Y": 0.039, "Ni": 0.042}, "rms_displacement_by_axis_at_298_K_Å": {"Y": {"c": 0.08, "perpendicular to c": 0.081}, "Ni": {"c": 0.075, "perpendicular to c": 0.08}}}, "structure": {"cell": {"a": 4.931, "c": 24.136}, "sites": [["Y", "3a", 0, 0, 0], ["Y", "6c", 0, 0, 0.1387], ["Ni", "3b", 0, 0, 0.5], ["Ni", "6c", 0, 0, 0.3332], ["Ni", "18h", 0.1662, 0.8338, 0.2522]], "relaxed_in": "r²SCAN", "starting_structure": "a measured one from the Crystallography Open Database"}, "ground_state": {"method": "r²SCAN", "program": "dft", "energy_above_hull_meV_per_atom": 0, "magnetic_order": "ferromagnetic"}, "notes_on_the_results": {"notes": ["Those differ slightly, which adds to the error of any difference between the runs, and can by itself fail a check.", "The zone's boundary is listed only where a wave doubles the cell. The softest mode there has 52% of its kinetic energy on Ni and 48% on Y, and moves the atoms mostly perpendicular to c. Y moves furthest.", "The spectrum has no gap wider than 6 cm⁻¹.", "The forces are those of its calculated ferromagnetic order at 0 K.", "The remaining notes are on the crystal's structure and ground state.", "DFT often gives a metal weak moments that the real one lacks, so this one's may not be real."]}, "run_times": {"this_property": ["r²SCAN single point, 42 runs (spin-polarised): from 13 s (12 atoms, 512 k-points) to 7.5 min (24 atoms, 256 k-points) on 16 vCPUs, summing to 2.0 h.", "r²SCAN single point, 21 runs (48 atoms, 128 k-points, spin-polarised): 2.9 to 12 min each on 32 vCPUs, summing to 1.8 h.", "r²SCAN single point, 21 runs (48 atoms, 128 k-points, spin-polarised): 67 min to 4.0 h each on 16 vCPUs, summing to 40 h.", "phonopy, phonon spectrum and thermal properties from given force constants (12 atoms): 2 s on 4 vCPUs (AMD EPYC).", "phonopy, phonon density of states from given force constants (12 atoms): 2 s on 4 vCPUs (AMD EPYC).", "phonopy, phonon dispersion from given force constants (12 atoms): 2 s on 4 vCPUs (AMD EPYC).", "Together these used 737 vCPU-hours."]}}